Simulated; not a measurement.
{"formula": "NaAsF6", "space_group": "Fm-3m", "property": "orbital make-up of the electronic states", "method": {"name": "r²SCAN, with Löwdin's projections of the states", "program": "our DFT code", "known_error": "In our tests on 61 crystals, our DFT code and VASP agreed within 0.05 eV on a centre and 1 point on a share nine times in ten, but another choice of orbitals often changes a share by 10 to 60% of itself, and typically moves a centre by 0.1 eV, or by 0.3 for an early metal's d and 0.7 for a metal's p."}, "notes": ["Our DFT code projects the states on free atoms' orbitals, made orthogonal by Löwdin's method, and our own script averages over energy, so counts and shares are approximate.", "A shell's centre is the mean energy of the middle 80% of its filled states, over all its element's atoms, and its marks are the means around their 10% and 90% points. Its count includes its share of the bonds, so a formally empty shell has one too.", "What a shell has below the lowest energy that is counted, as in the 2s bands of N, O and F, is left out, so its count can be short.", "Energies are from the valence-band top, and states are counted down to −12 eV, or −17 for As 4s. A shell may have gaps between its marks, so its centre is a mean and needn't be a level. Weight in a distant band can pull a mark far out, and the centre too.", "The shares of the highest filled and the lowest empty state are means over any states that are degenerate with them. Those within 0.3 eV can differ, since a flatter band nearby can outweigh that state.", "The rest of the states lies in shells that aren't named, such as most elements' outer s, or in no orbital, as between the atoms. Most metals' empty p shells aren't projected on, so their neighbours' counts and shares take in part of that weight.", "The remaining notes are on the crystal's structure and ground state.", "A real form can lie above another if it is made at high pressure or temperature. DFT can also misrank two forms, as r²SCAN puts rutile above anatase, and hcp Co above bcc.", "The gap of a halide in r²SCAN is typically 25 to 35% too narrow, by our tests."], "caution": "The crystal's structure or ground state is in some doubt; see the notes after the results.", "structure": {"cell": {"a": 8.009}, "sites": [["Na", "4a", 0, 0, 0], ["As", "4b", 0.5, 0.5, 0.5], ["F", "24e", 0.2833, 0, 0]], "relaxed_in": "r²SCAN", "starting_structure": "a calculated one from the Materials Project"}, "values": {"filled_shells": {"As 4s": {"electrons_per_atom": 0.6, "centre_eV": -8.33, "lower_mark_eV": -8.4, "upper_mark_eV": -8.3}, "As 4p": {"electrons_per_atom": 0.9, "centre_eV": -4.55, "lower_mark_eV": -4.7, "upper_mark_eV": -3.9}, "F 2p": {"electrons_per_atom": 5.6, "centre_eV": -1.62, "lower_mark_eV": -4.7, "upper_mark_eV": -0.1}}, "shares_within_0.3_eV_of_the_valence_band_top_percent": {"F 2p": 100}, "shares_within_0.3_eV_of_the_conduction_band_bottom_percent": {"As 4s": 37, "F 2p": 30, "the rest": 33}, "shares_of_the_highest_filled_state_percent": {"F 2p": 100}, "shares_of_the_lowest_empty_state_percent": {"As 4s": 34, "F 2p": 28, "the rest": 38}}, "ground_state": {"method": "r²SCAN", "program": "our DFT code", "energy_above_hull_meV_per_atom": 10, "magnetic_order": "none"}, "notes_on_the_results": {"notes": ["The remaining notes are on the crystal's structure and ground state.", "The crystal lies 10 meV per atom above another structure of this formula, one from the Materials Project in space group R-3."]}, "run_times": {"this_property": ["Our DFT code, r²SCAN single point with density of states (8 atoms, 6×6×6 k-mesh, 12×12×12 k-mesh for the density of states): 9 s on 4 vCPUs (AMD EPYC)."]}}